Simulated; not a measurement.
{"formula": "Ca3Au2", "space_group": "P4/mbm", "property": "orbital make-up of the electronic states", "method": {"name": "r²SCAN, with Löwdin's projections of the states", "program": "our DFT code", "known_error": "In our tests on 61 crystals, our DFT code and VASP agreed within 0.05 eV on a centre and 1 point on a share nine times in ten, but another choice of orbitals often changes a share by 10 to 60% of itself, and typically moves a centre by 0.1 eV, or by 0.3 for an early metal's d and 0.7 for a metal's p."}, "notes": ["Our DFT code projects the states on free atoms' orbitals, made orthogonal by Löwdin's method, and our own script averages over energy, so counts and shares are approximate.", "A shell's centre is the mean energy of the middle 80% of its filled states, over all its element's atoms, and its marks are the means around their 10% and 90% points. Its count includes its share of the bonds, so a formally empty shell has one too.", "Energies are from the Fermi level, and states are counted down to −12 eV. A shell may have gaps between its marks, so its centre is a mean and needn't be a level. Weight in a distant band can pull a mark far out, and the centre too.", "Densities of states are of both spins, and are converged to about 5%, except beside narrow peaks and in dips. Those at the Fermi level are averaged over about 0.1 eV, so beside a steep edge they take in its tail.", "The empty d shell of Ca is projected on for the shares, and not for the counts.", "The d shell of Ca is wide enough to take in part of the neighbours' states, so its weight at the Fermi level can be too high.", "These states are calculated without spin–orbit coupling, which would split Au 5d."], "caution": "Some of these results are doubtful; see the notes after them.", "structure": {"cell": {"a": 7.961, "c": 4.257}, "sites": [["Ca", "2a", 0, 0, 0], ["Ca", "4h", 0.1601, 0.6601, 0.5], ["Au", "4g", 0.3662, 0.8662, 0]], "relaxed_in": "r²SCAN", "starting_structure": "a calculated one from the Open Quantum Materials Database"}, "values": {"filled_shells": {"Au 5d": {"electrons_per_atom": 9.9, "centre_eV": -4.78, "lower_mark_eV": -5.3, "upper_mark_eV": -4.2}}, "states_at_the_fermi_level_per_eV_per_atom": 0.68, "mean_states_per_eV_per_atom_in_ranges_from_the_fermi_level": {"−1.5 to 0 eV": 0.42, "−0.3 to 0 eV": 0.55, "0 to 0.3 eV": 0.66, "0 to 1.5 eV": 0.86}, "shares_at_the_fermi_level_percent": {"Ca 3d": 50, "Au 5d": 2, "the rest": 48}, "states_at_the_fermi_level_per_eV_per_atom_of_its_element": {"Ca 3d": 0.57, "Au 5d": 0.042}}, "ground_state": {"method": "r²SCAN", "program": "our DFT code", "energy_above_hull_meV_per_atom": 14, "magnetic_order": "none"}, "notes_on_the_results": {"notes": ["Within 1.5 eV of the Fermi level the density of states, per eV and atom and averaged over about 0.1 eV, is highest (1.40) at +1.05 eV. Within 1.5 eV of the Fermi level it is lowest (0.21) at −0.85 eV.", "The rest of the states lies in shells that aren't named, such as most elements' outer s, or in no orbital, as between the atoms. At the Fermi level it is so large that the named shells are a poor description. Most metals' empty p shells aren't projected on, so their neighbours' counts and shares take in part of that weight.", "The remaining notes are on the crystal's structure and ground state.", "The crystal lies 14 meV per atom above another structure of this formula, one built by analogy with a form of Eu₃Au₂, in space group R-3."]}, "run_times": {"this_property": ["Our DFT code, r²SCAN single point with density of states, 2 runs (10 atoms, 200 k-points, 1,296-point k-mesh for the density of states): 18 to 19 s each on 16 vCPUs (AMD EPYC).", "Of these, the runs added for the analysis of the shells (methods run: r²SCAN) used 5.1 vCPU-minutes.", "Of these, the runs added for the analysis of the Fermi level (methods run: r²SCAN) used 4.8 vCPU-minutes.", "A calculation may also rest on runs that weren't added for it."]}}